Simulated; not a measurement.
{"formula": "RbAlF4", "space_group": "P4/mmm", "property": "electronic permittivity and Born charges", "method": {"name": "HSE06 perturbation theory, with the ions held, on the structure from r²SCAN", "program": "dft", "known_error": "In our tests of HSE06 on 19 crystals without moments, the electronic permittivity was typically 2% from the measured one, and at worst 35% too low."}, "notes": ["The indices and the reflectance, at normal incidence, hold well below the gap and above the vibrations, and the polarisability is by Clausius and Mossotti's relation. A single permittivity is a mean over directions, and the single index and the reflectance follow from the mean electronic permittivity. The principal indices are listed lowest first, and the birefringence is their spread.", "Tensors have x along a and y in the plane of a and b, and a Born tensor is that of the atom at its site's listed position, with a row for each direction of the field. An element's sites are numbered in the structure's order.", "The structure's stability wasn't tested in HSE06.", "The remaining notes are on the crystal's structure and ground state.", "A measured crystal that otherwise matches it is reported with a distortion to a lower symmetry, which the calculated one lacks.", "The gap of a halide in r²SCAN is typically 25 to 35% too narrow, by our tests."], "values": {"electronic_permittivity": 1.97, "refractive_index": 1.4, "principal_refractive_indices": [1.396, 1.408, 1.408], "birefringence": 0.012, "reflectance_below_the_gap": 0.028, "electronic_polarisability_Å3_per_formula_unit": 4.89, "electronic_permittivity_tensor": [[1.98, 0, 0], [0, 1.98, 0], [0, 0, 1.95]], "born_charges_e": [{"site": "Rb", "mean": 1.24, "tensor": [[1.26, 0, 0], [0, 1.26, 0], [0, 0, 1.2]]}, {"site": "Al", "mean": 2.94, "tensor": [[2.99, 0, 0], [0, 2.99, 0], [0, 0, 2.84]]}, {"site": "F1", "mean": -1.05, "tensor": [[-1.65, 0, 0], [0, -0.72, 0], [0, 0, -0.77]]}, {"site": "F2", "mean": -1.04, "tensor": [[-0.94, 0, 0], [0, -0.94, 0], [0, 0, -1.25]]}]}, "structure": {"cell": {"a": 3.658, "c": 6.267}, "sites": [["Rb", "1a", 0, 0, 0], ["Al", "1d", 0.5, 0.5, 0.5], ["F", "2e", 0, 0.5, 0.5], ["F", "2h", 0.5, 0.5, 0.2186]], "relaxed_in": "r²SCAN", "starting_structure": "a calculated one from the Materials Project"}, "ground_state": {"method": "r²SCAN", "program": "dft", "energy_above_hull_meV_per_atom": 0, "magnetic_order": "none"}, "run_times": {"this_property": ["HSE06 single point (6 atoms, 36 k-points): 4 s on 16 vCPUs (AMD EPYC).", "HSE06 DFPT permittivity and Born charges with their ground state (6 atoms, 36 k-points, further k-points of its own for the field's response): 14 s on 16 vCPUs (AMD EPYC).", "Together these used 4.8 vCPU-minutes."]}}